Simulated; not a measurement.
{"fragment": "NH3", "formula": "H3N", "face": "Rh(211)", "about": "Part of a network of reactions for the thermal atomic layer deposition of Rh on itself. The slab was cut from the crystal at rev-vdW-DF2's lattice (a = 3.811 Å), and is 8.4 Å thick, with its lowest 50% of atoms held. It has (111) terraces three atoms wide, between (100) steps. In rev-vdW-DF2's tests of this slab with Cl, CO and an adatom, a finer k-mesh than the energies' moved an energy of adsorption by up to 0.02 eV (1.3%), a wider cell (where the site was the same) by 0.006 eV (0.4%), and more held layers by 0.03 eV (1.7%), where the percentages are of those energies' mean size. The clean slab has no moment in rev-vdW-DF2, but r²SCAN+rVV10 has a magnetic state that is 2 meV an atom lower, which isn't used.", "method": "Plane-wave PAW DFT. rev-vdW-DF2 made the structures and vibrations, from starts that learned potentials proposed, and r²SCAN+rVV10, optB88-vdW and RPBE are single points on those structures. optB88-vdW is close kin to rev-vdW-DF2, so their agreement shows little, and RPBE has no dispersion, so it binds large fragments too weakly. A star marks what is adsorbed. Each fragment is alone in its cell on a clean face, where a film that grows is crowded and rough. Energies are electronic, with no zero-point energy unless they say so. The slab is Rh72, with its lowest 36 atoms held, in a cell of 1.07 nm² by 25 Å, with a dipole correction. Its k-mesh is 2×2 shifted for structures and 3×3 for energies, which are extrapolated from a Gaussian smearing of 0.2 eV. Each energy had a search for lower electronic states. rev-vdW-DF2's also tested for a magnet, and the other methods have spin only where it found one. Free molecules and solids were relaxed in rev-vdW-DF2 too, in cells and meshes of their own, and each method has one cutoff for them and the slab. Atoms count as bonded within 1.22 times the sum of their covalent radii plus 0.1 Å, and hollows of different stacking aren't told apart. Wavenumbers are with the slab held still, so by the reduced mass the stretch of a bond to one of its atoms is too low, by up to about half where that atom is much the lighter.", "search": "The learned potential PET-MAD relaxed 32 starts, which were made by docking it at random sites. It then tried 16 changes to the lowest. Another learned potential relaxed 96 more starts. DFT relaxed 5 of the proposed structures.", "known_errors": ["Against 9 binding energies of H, O and small molecules on Ru, Rh and Ir, derived from measurements, the mean absolute error was 0.33 eV (29% of the mean size) in rev-vdW-DF2, 0.49 (43%) in r²SCAN+rVV10, 0.33 (29%) in optB88-vdW and 0.29 (25%) in RPBE. In rev-vdW-DF2, all of them were too strong. RPBE's error is mostly that of NH₃ and two alkanes, which it binds too weakly or not at all. In rev-vdW-DF2, 7 differences between them of over 0.2 eV (0.61 on average) were 25% off, and 100% had the right sign. So rev-vdW-DF2 missed our pass mark (0.2 eV and 25%, with differences under 50% off and 85% right in sign). Trends between faces are barely tested. No measured case had a halogen, a precursor or a large ligand, or was on Mo or a compound.", "A random 75 early fragments were searched again, about three times as hard and from another seed. In rev-vdW-DF2 that found a state over 0.1 eV lower (3% of a mean formation energy) in 6 of them, by at most 0.8 eV. The larger ones among them had had about 50 to 65 starts on PET-MAD, where later ones have 112."], "adsorption_energy_eV": {"reaction": "NH3(g) → NH3*", "rev-vdW-DF2": -1.21, "r²SCAN+rVV10": -1.32, "optB88-vdW": -1.2, "RPBE": -0.71, "range": "0.61 eV, 55% of their mean size (0.12 eV without RPBE)", "signs": "agree"}, "desorption": {"about": "Whole, by detailed balance with an ideal gas, assuming that every collision sticks with no barrier, on 15 sites a nm². It may react sooner. The adsorbate's atoms vibrate harmonically on a rigid slab, with imaginary modes and those under 50 cm⁻¹ raised to that, which understates the entropy of what is loosely bound.", "°C": [200, 300, 400], "rev-vdW-DF2_zero_point_change_on_adsorbing_eV": 0.1, "free_energy_of_adsorption_at_10_Pa_eV": {"rev-vdW-DF2": [-0.13, 0.08, 0.28], "r²SCAN+rVV10": [-0.24, -0.04, 0.17], "optB88-vdW": [-0.12, 0.08, 0.29], "RPBE": [0.37, 0.58, 0.78]}, "log10_rate_constant_per_s": {"rev-vdW-DF2": [2.9, 5.0, 6.3], "r²SCAN+rVV10": [1.7, 3.9, 5.5], "optB88-vdW": [3.0, 5.0, 6.4], "RPBE": [8.3, 9.3, 10.1], "range": [6.6, 5.4, 4.6], "range_without_RPBE": [1.3, 1.1, 0.9]}}, "in_rev-vdW-DF2": {"bonded": "N to 1 Rh", "bonds_to_the_slab_Å": {"N1–Rh(s)": [2.14]}, "own_bonds_Å": {"N1–H2": 1.02, "N1–H3": 1.02, "N1–H4": 1.02}, "bader_charge_e": 0.18, "bader_charges_e": {"N1": -1.0, "H2": 0.39, "H3": 0.39, "H4": 0.39}, "work_function_eV": {"clean": 5.15, "with_it": 4.28}, "d_band_centre_of_the_bonded_atoms_when_clean_eV": -1.59, "largest_move_of_a_slab_atom_Å": 0.08, "wavenumbers_cm-1": "44 53 84 346 584 590 1140 1575 1583 3325 3424 3454", "structure_Å": "N1 0.00 0.00 1.92; H2 -0.25 0.99 1.94; H3 -0.40 -0.47 2.74; H4 1.02 -0.07 1.95; Rh(s) -0.67 -0.82 0.05"}, "run_times": ["a search for a fragment's poses with the learned potential PET-MAD (76 atoms): 84 s on 16 vCPUs (Intel Xeon).", "relaxations with a learned potential, and not DFT (76 atoms): 11 s on one shared H100.", "rev-vdW-DF2 relaxation of a slab, 6 runs (72 to 76 atoms): 34 to 722 s each on 16 vCPUs (AMD EPYC, Intel Xeon).", "rev-vdW-DF2 single point on a slab, with a search for lower electronic states, 3 runs (72 to 76 atoms): 25 to 363 s each on 16 vCPUs (AMD EPYC).", "r²SCAN+rVV10 single point on a slab, with a search for lower electronic states, 2 runs (72 to 76 atoms): 122 to 677 s each on 16 vCPUs (AMD EPYC, Intel Xeon).", "optB88-vdW single point on a slab, with a search for lower electronic states, 2 runs (72 to 76 atoms): 38 to 46 s each on 16 vCPUs (AMD EPYC).", "RPBE single point on a slab, with a search for lower electronic states, 2 runs (72 to 76 atoms): 29 to 34 s each on 16 vCPUs (AMD EPYC).", "rev-vdW-DF2 force constants of an adsorbate by finite differences in the DFT code (76 atoms): 383 s on 16 vCPUs (AMD EPYC)."]}